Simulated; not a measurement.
{"formula": "Ba3Ag4Bi4", "space_group": "Immm", "property": "surface energy and work function", "of": {"face": "(1 0 0)", "termination": "Ba3Ag4Bi4, with Ba3Ag4Bi4 at 2.58 Å beneath it as cut"}, "method": {"name": "r²SCAN+rVV10 on a slab", "program": "dft", "known_error": "In our r²SCAN tests, work functions were 0.2 eV too low on average and up to 0.7 (37 faces of 16 crystals), and five elements' mean surface energies within 21% of measurement; compounds' are untested."}, "notes": ["The surface stress is rough: in our test on one face of a metal, it went from 0.8 to 1.9 N/m with the mesh and the thickness.", "The cut breaks 12.6 Ba–Bi (3.46 to 3.71 Å), 6.3 Ag–Bi (3.05 Å) and 6.3 Ba–Ag (3.57 Å) bonds per nm², for the two new faces together.", "The slab is bare and stoichiometric. A learned potential (PET-OMat) chose its cut and starting positions, from which r²SCAN+rVV10 relaxed it. A reconstruction may have been missed, and no other thickness was tried.", "The values leave out spin–orbit coupling."], "structure": {"cell": {"a": 5.152, "b": 7.645, "c": 16.569}, "sites": [["Ba", "2a", 0, 0, 0], ["Ba", "4j", 0.5, 0, 0.3668], ["Ag", "8l", 0, 0.315, 0.3317], ["Bi", "4h", 0, 0.1976, 0.5], ["Bi", "4i", 0, 0, 0.218]], "relaxed_in": "r²SCAN+rVV10", "starting_structure": "a calculated one, made by putting other elements into a structure from the Materials Project or the Crystallography Open Database and relaxing it with the learned potential PET-OMat", "slab": {"atoms": 55, "thickness_A": 12.9, "surface_cell": {"a": 7.65, "b": 16.57, "gamma": 90.0}}}, "values": {"surface_energy_J_per_m2": 0.84, "work_function_eV": 3.52, "tensile_surface_stress_averaged_over_directions_N_per_m": 0.7, "outer_atoms_move_out_from_slab_middle_A": {"Ba": -0.05, "Bi": {"least": 0.07, "greatest": 0.29}, "Ag": -0.31}}, "ground_state": {"method": "r²SCAN+rVV10", "program": "dft", "energy_above_hull_meV_per_atom": 17, "magnetic_order": "none"}, "run_times": {"this_property": ["The learned potential PET-OMat, first guess at the structure, which DFT may not use (11 atoms): 7 s on 4 vCPUs (Intel Xeon).", "The learned potential PET-OMat, screening and relaxations of candidate slabs, 3 runs (at most 112 atoms): from 37 s (1 face) to 4.8 min (13 faces) on 16 vCPUs, summing to 6.1 min.", "r²SCAN+rVV10 relaxation in a fixed cell (22 atoms, 28 k-points, cell with vacuum, 5 steps): 2.1 min on 4 vCPUs (Intel Xeon 6975P-C).", "r²SCAN+rVV10 relaxation in a fixed cell, 4 runs (cell with vacuum): from 42 s (55 atoms, 15 k-points, 6 steps) to 2.4 min (44 atoms, 20 k-points, 6 steps) on 16 vCPUs, summing to 5.2 min.", "r²SCAN+rVV10 single point, 2 runs: 2.1 min (11 atoms, 660 k-points) and 3.6 min (22 atoms, 66 k-points, cell with vacuum) on 4 vCPUs (Intel Xeon 6975P-C).", "r²SCAN+rVV10 single point, 8 runs: from 25 s (11 atoms, 704 k-points) to 2.3 min (11 atoms, 832 k-points) on 16 vCPUs (Intel Xeon), summing to 10 min.", "Together these used 6.3 vCPU-hours.", "These runs were for 5 cuts of its faces together."]}}